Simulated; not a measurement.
{"formula": "RhS2", "space_group": "Pa-3", "property": "magnetic moments under pressure", "method": {"name": "r²SCAN, from cells of slightly less and more volume with the shape and atoms relaxed, at 0 K", "program": "dft", "known_error": "In our tests of r²SCAN on three strongly magnetic metals, the net moment's fall with pressure was within 12% of the measured one in two of them, but three times too small in YFe₂, and in 29 crystals whose d ln m/d ln V was 1 or more, another meta-GGA found no magnetic order in half, and typically differed by a factor of two in the rest."}, "notes": ["The remaining notes are on the crystal's structure and ground state.", "A real form can lie above another if it is made at high pressure or temperature. DFT can also misrank two forms, as r²SCAN puts rutile above anatase, and hcp Co above bcc."], "caution": "The crystal's structure or ground state is in some doubt; see the notes after the results.", "structure": {"cell": {"a": 5.739}, "sites": [["Rh", "4a", 0, 0, 0], ["S", "8c", 0.3926, 0.3926, 0.3926]], "relaxed_in": "r²SCAN", "starting_structure": "a calculated one from the Materials Project"}, "values": {"log_moment_slope_with_log_volume": 8.83, "hydrostatic_bulk_modulus_GPa": 131}, "ground_state": {"method": "r²SCAN", "program": "dft", "energy_above_hull_meV_per_atom": 91, "magnetic_order": "antiferromagnetic", "kind_of_order_is_decided_in_this_method": false}, "notes_on_the_results": {"notes": ["With 2% less and more volume (steps of 0.02 in ln V), and the shape and atoms relaxed, in the same magnetic order, the pressure changes by +2.69 and −2.54 GPa, which is a bulk modulus of 131 GPa.", "The integral of the spin density's size, which is 0.17 μB per atom, changes by −21.42% when squeezed and by +13.91% when stretched, so d ln m/d ln V is 8.83.", "The remaining notes are on the crystal's structure and ground state.", "The crystal lies 91 meV per atom above another structure of this formula, one built by analogy with a form of IrS₂, in space group Pnma.", "The magnetic order is undecided, since the lowest states are too close to rank with confidence. DFT often gives a metal weak moments that the real one lacks, so this one's may not be real.", "In its magnetic order, a distortion strains the crystal by up to 0.3%, which is averaged out in the structure that is given.", "The ground state leaves out spin–orbit coupling, which is strong on Rh, and can change or remove the moments, and with them the order and any gap."]}, "run_times": {"this_property": ["r²SCAN relaxation in a fixed cell, 8 runs (24 atoms, 216 k-points, spin-polarised): from 55 s (2 steps) to 96 s (4 steps) on 16 vCPUs (AMD EPYC), summing to 10 min."]}}